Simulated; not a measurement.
{"fragment": "SiHCl3", "formula": "SiHCl3", "face": "tetragonal MoSi₂(112)", "about": "Part of a network of reactions for the thermal atomic layer deposition of MoSi2 on itself. The slab was cut from the crystal at rev-vdW-DF2's lattice (a = 3.215, c = 7.867 Å), and is 8.3 Å thick, with its lowest 57% of atoms held and Si outermost. In rev-vdW-DF2 it had the lowest surface energy of 19 endings of 9 low-index faces that aren't polar, each in its smallest cell, at chemical potentials midway between those of the film's equilibria with its two neighbouring solids. In rev-vdW-DF2's tests of this slab with Cl, CO and an adatom, a finer k-mesh than the energies' moved an energy of adsorption by up to 0.02 eV (1.8%), a wider cell (where the site was the same) by 0.03 eV (2.3%), and more held layers by 0.09 eV (7.4%), where the percentages are of those energies' mean size. Its outer atoms shift off their symmetric places, in patterns that lie within 0.02 eV a cell of one another. The film is taken to be this form of the crystal, though it may grow in another, or be amorphous.", "method": "Plane-wave PAW DFT. rev-vdW-DF2 made the structures and vibrations, from starts that learned potentials proposed, and r²SCAN+rVV10, optB88-vdW and RPBE are single points on those structures. optB88-vdW is close kin to rev-vdW-DF2, so their agreement shows little, and RPBE has no dispersion, so it binds large fragments too weakly. A star marks what is adsorbed. Each fragment is alone in its cell on a clean face, where a film that grows is crowded and rough. Energies are electronic, with no zero-point energy unless they say so. The slab is Mo24Si60, with its lowest 48 atoms held, in a cell of 1.24 nm² by 27.5 Å, with a dipole correction. Its k-mesh is 2×2 shifted for structures and 3×3 for energies, which are extrapolated from a Gaussian smearing of 0.2 eV. Each energy had a search for lower electronic states. rev-vdW-DF2's also tested for a magnet, and the other methods have spin only where it found one. Free molecules and solids were relaxed in rev-vdW-DF2 too, in cells and meshes of their own, and each method has one cutoff for them and the slab. Atoms count as bonded within 1.22 times the sum of their covalent radii plus 0.1 Å, and hollows of different stacking aren't told apart. Wavenumbers are with the slab held still, so by the reduced mass the stretch of a bond to one of its atoms is too low, by up to about half where that atom is much the lighter.", "search": "The learned potential PET-MAD relaxed 112 starts, which were made by bringing the free molecule down onto the face, so a form that lies behind a barrier isn't among them. It then tried 64 changes to the lowest. Another learned potential relaxed 144 more starts. DFT relaxed 5 of the proposed structures.", "known_errors": ["Against 9 binding energies of H, O and small molecules on Ru, Rh and Ir, derived from measurements, the mean absolute error was 0.33 eV (29% of the mean size) in rev-vdW-DF2, 0.49 (43%) in r²SCAN+rVV10, 0.33 (29%) in optB88-vdW and 0.29 (25%) in RPBE. In rev-vdW-DF2, all of them were too strong. RPBE's error is mostly that of NH₃ and two alkanes, which it binds too weakly or not at all. In rev-vdW-DF2, 7 differences between them of over 0.2 eV (0.61 on average) were 25% off, and 100% had the right sign. So rev-vdW-DF2 missed our pass mark (0.2 eV and 25%, with differences under 50% off and 85% right in sign). Trends between faces are barely tested. No measured case had a halogen, a precursor or a large ligand, or was on Mo or a compound.", "A random 75 early fragments were searched again, about three times as hard and from another seed. In rev-vdW-DF2 that found a state over 0.1 eV lower (3% of a mean formation energy) in 6 of them, by at most 0.8 eV. The larger ones among them had had about 50 to 65 starts on PET-MAD, where later ones have 112."], "adsorption_energy_eV": {"reaction": "SiHCl3(g) → SiHCl3*", "rev-vdW-DF2": -0.4, "r²SCAN+rVV10": -0.41, "optB88-vdW": -0.5, "RPBE": 0.22, "range": "0.72 eV, 188% of their mean size (0.10 eV without RPBE)", "signs": "differ, but only by RPBE's"}, "formation_energy_eV": {"reaction": "3 HCl(g) + SiH4(g) → SiHCl3* + 3 H2(g)", "rev-vdW-DF2": -2.82, "r²SCAN+rVV10": -2.95, "optB88-vdW": -3.0, "RPBE": -1.92, "range": "1.08 eV, 40% of their mean size (0.18 eV without RPBE)", "signs": "agree"}, "desorption": {"about": "Whole, by detailed balance with an ideal gas, assuming that every collision sticks with no barrier, on 15 sites a nm². It may react sooner. The adsorbate's atoms vibrate harmonically on a rigid slab, with imaginary modes and those under 50 cm⁻¹ raised to that, which understates the entropy of what is loosely bound.", "°C": [200, 300, 400], "rev-vdW-DF2_zero_point_change_on_adsorbing_eV": 0.02, "free_energy_of_adsorption_at_10_Pa_eV": {"rev-vdW-DF2": [0.79, 1.03, 1.26], "r²SCAN+rVV10": [0.78, 1.01, 1.24], "optB88-vdW": [0.69, 0.92, 1.15]}, "log10_rate_constant_per_s": {"rev-vdW-DF2": [12.3, 12.8, 13.2], "r²SCAN+rVV10": [12.2, 12.7, 13.1], "optB88-vdW": [11.2, 11.9, 12.4], "range": [1.1, 0.9, 0.8]}, "unbound_at_this_structure_or_too_weakly_bound_for_a_rate_in": ["RPBE"]}, "in_rev-vdW-DF2": {"bonded": "no bond to the slab", "bonds_to_the_slab_Å": "none, and the nearest contact is 3.70 Å", "own_bonds_Å": {"Cl1–Si2": 2.04, "Si2–H3": 1.48, "Si2–Cl4": 2.05, "Si2–Cl5": 2.05}, "bader_charge_e": -0.04, "bader_charges_e": {"Cl1": -0.75, "Si2": 2.8, "H3": -0.61, "Cl4": -0.74, "Cl5": -0.74}, "work_function_eV": {"clean": 4.58, "with_it": 4.28}, "largest_move_of_a_slab_atom_Å": 0.03, "wavenumbers_cm-1": "10 17 18 40 42 44 163 164 236 467 561 563 764 767 2235", "structure_Å": "Cl1 0.00 0.00 2.88; Si2 1.80 0.37 3.78; H3 1.62 0.45 5.25; Cl4 2.55 2.15 3.09; Cl5 3.11 -1.14 3.35"}, "run_times": ["a search for a fragment's poses with the learned potential PET-MAD (89 atoms): 430 s on 16 vCPUs (AMD EPYC).", "relaxations with a learned potential, and not DFT (89 atoms): 7 s on one shared H100.", "rev-vdW-DF2 relaxation of a slab, 6 runs (84 to 89 atoms): 23 to 245 s each on 16 vCPUs (AMD EPYC).", "rev-vdW-DF2 single point on a slab, with a search for lower electronic states, 3 runs (84 to 89 atoms): 18 to 237 s each on 16 vCPUs (AMD EPYC).", "r²SCAN+rVV10 single point on a slab, with a search for lower electronic states, 2 runs (84 to 89 atoms): 123 to 174 s each on 16 vCPUs (AMD EPYC).", "optB88-vdW single point on a slab, with a search for lower electronic states, 2 runs (84 to 89 atoms): 34 to 58 s each on 16 vCPUs (AMD EPYC).", "RPBE single point on a slab, with a search for lower electronic states, 2 runs (84 to 89 atoms): 23 to 27 s each on 16 vCPUs (AMD EPYC).", "rev-vdW-DF2 force constants of an adsorbate by finite differences in the DFT code (89 atoms): 372 s on 16 vCPUs (AMD EPYC)."]}